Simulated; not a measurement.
{"formula": "Y3Rh2IrZn3", "space_group": "P-62m", "property": "plasma frequency and Fermi velocity", "method": {"name": "r²SCAN", "program": "The DFT code and BoltzTraP2 26.3.1", "known_error": "In our tests on 28 metals, its plasma frequencies missed the measured ones by 13% in the median and were mostly too high, most of all in the magnets Fe and FeSn, at 1.7 and 2.6 times the measured."}, "notes": ["BoltzTraP2 interpolated the bands from 126 irreducible k-points. The sums over the Fermi surface are at 300 K, without spin–orbit coupling. The plasma frequency is Drude's, unscreened. All electrons are taken to have one mean free path λ, which isn't calculated. Correlations that make electrons heavier are left out."], "structure": {"cell": {"a": 7.069, "c": 3.913}, "sites": [["Y", "3f", 0.4078, 0, 0], ["Rh", "2d", "1/3", "2/3", 0.5], ["Ir", "1a", 0, 0, 0], ["Zn", "3g", 0.756, 0, 0.5]], "relaxed_in": "r²SCAN", "starting_structure": "a calculated one from the Open Quantum Materials Database"}, "values": {"plasma_frequency_eV": 3.63, "rms_fermi_velocity_1e5_m_per_s": 4.41, "resistivity_times_mean_free_path_1e-16_ohm_m2": 18.6, "lowest_plasma_frequency_eV": 3.62, "highest_plasma_frequency_eV": 3.64, "resistivity_times_mean_free_path_along_best_axis_1e-16_ohm_m2": 17.0, "resistivity_times_mean_free_path_along_worst_axis_1e-16_ohm_m2": 19.5}, "ground_state": {"method": "r²SCAN", "program": "dft", "energy_above_hull_meV_per_atom": 27, "magnetic_order": "none"}, "notes_on_the_results": {"notes": ["The plasma frequency is 3.62 eV in the ab plane and 3.64 along c, with a root mean square of 3.63. On their own k-mesh, these sums have 0.49 states per eV and atom at the Fermi level.", "The resistivity times λ is 19.5 × 10⁻¹⁶ Ω m² in the ab plane and 17.0 along c, with a harmonic mean of 18.6."]}, "run_times": {"this_property": ["r²SCAN single point with band energies (9 atoms, 360 k-points, bands at 56 k-points): 20 s on 4 vCPUs (AMD EPYC).", "r²SCAN single point with band energies, 2 runs (9 atoms, 360 k-points): 10 s (bands at 126 k-points) and 19 s (bands at 320 k-points) on 16 vCPUs (AMD EPYC).", "BoltzTraP2, band interpolation and Boltzmann transport, 2 runs (9 atoms, 6 bands): 5 s (56 irreducible k-points) and 5 s (126 irreducible k-points) on 4 vCPUs (AMD EPYC).", "Together these used 9.7 vCPU-minutes."]}}